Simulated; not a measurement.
{"formula": "La2Au3ZnAl4", "space_group": "P-4m2", "property": "plasma frequency and Fermi velocity", "method": {"name": "r²SCAN", "program": "The DFT code and BoltzTraP2 26.3.1", "known_error": "In our tests on 28 metals, its plasma frequencies missed the measured ones by 13% in the median and were mostly too high, most of all in the magnets Fe and FeSn, at 1.7 and 2.6 times the measured."}, "notes": ["BoltzTraP2 interpolated the bands from 252 irreducible k-points. The sums over the Fermi surface are at 300 K, without spin–orbit coupling. The plasma frequency is Drude's, unscreened. All electrons are taken to have one mean free path λ, which isn't calculated. Correlations that make electrons heavier are left out."], "values": {"plasma_frequency_eV": 4.7, "rms_fermi_velocity_1e5_m_per_s": 6.28, "resistivity_times_mean_free_path_1e-16_ohm_m2": 14.7, "lowest_plasma_frequency_eV": 3.57, "highest_plasma_frequency_eV": 5.17, "resistivity_times_mean_free_path_along_best_axis_1e-16_ohm_m2": 12.3, "resistivity_times_mean_free_path_along_worst_axis_1e-16_ohm_m2": 24.5}, "structure": {"cell": {"a": 4.412, "c": 10.576}, "sites": [["La", "2g", 0, 0.5, 0.247], ["Au", "1a", 0, 0, 0], ["Au", "2g", 0, 0.5, 0.6289], ["Zn", "1b", 0.5, 0.5, 0], ["Al", "1c", 0.5, 0.5, 0.5], ["Al", "1d", 0, 0, 0.5], ["Al", "2g", 0, 0.5, 0.869]], "relaxed_in": "r²SCAN", "starting_structure": "a calculated one from the Alexandria database"}, "ground_state": {"method": "r²SCAN", "program": "dft", "energy_above_hull_meV_per_atom": 0, "magnetic_order": "none"}, "notes_on_the_results": {"notes": ["The plasma frequency is 5.17 eV in the ab plane and 3.57 along c, with a root mean square of 4.70. On their own k-mesh, these sums have 0.44 states per eV and atom at the Fermi level.", "The resistivity times λ is 12.3 × 10⁻¹⁶ Ω m² in the ab plane and 24.5 along c, with a harmonic mean of 14.7."]}, "run_times": {"this_property": ["r²SCAN single point with band energies (10 atoms, 256 k-points, bands at 50 k-points): 28 s on 4 vCPUs (AMD EPYC).", "r²SCAN single point with band energies, 4 runs (10 atoms, 256 k-points): from 14 s (bands at 105 k-points) to 23 s (bands at 320 k-points) on 16 vCPUs (AMD EPYC), summing to 80 s.", "BoltzTraP2, band interpolation and Boltzmann transport, 3 runs (10 atoms, 6 bands): from 4 s (105 irreducible k-points) to 6 s (252 irreducible k-points) on 4 vCPUs (AMD EPYC), summing to 15 s.", "Together these used 24 vCPU-minutes."]}}